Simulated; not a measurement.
{"material": "amorphous Si₇₃C₂₇ at 2.199 g/cm³", "nominal_atomic_percent": {"C": 27.0, "Si": 73.0}, "how_its_cells_were_made": "Learned potentials (NEPs) cooled 6 melts of about 100 atoms (starting temperature 2800 to 3400 K) at 6.2 to 110 K/ps, at the stated density. Of several coolings of each, the amorphous one of lowest energy was annealed by the learned potential PET-MAD. The amorphous ones were 6 from the NEP fitted to PBEsol. VASP, in r²SCAN+rVV10 without spin, then relaxed each glass's atoms at 0 K. Springs hindered gas molecules from forming while it was hot. The density is an input. So fast a quench leaves far more dangling bonds than a real film has, and the composition may really crystallise or unmix.", "cell": "Number 1 of 6. One cell's values scatter about the glass's.", "atoms_in_the_cell": {"C": 27, "Si": 73}, "structure": {"method": "A learned potential's quench, last relaxed in r²SCAN+rVV10 by our DFT code.", "cubic_cell_side_angstrom": 12.149, "positions_angstrom": {"C": [[2.75, 5.52, 11.97], [1.79, 9.19, 7.18], [4.2, 4.51, 4.96], [0.24, 1.27, 2.72], [4.26, 0.71, 10.28], [6.85, 9.84, 11.66], [5.01, 9.15, 2.17], [3.2, 9.14, 4.8], [3.12, 6.19, 9.2], [3.05, 3.12, 10.22], [2.5, 10.98, 11.75], [4.39, 1.68, 3.4], [4.96, 2.73, 0.78], [5.88, 7.59, 4.77], [2.78, 11.25, 2.75], [4.96, 7.41, 11.54], [2.3, 3.99, 2.49], [5.37, 11.07, 4.5], [5.57, 4.6, 10.44], [4.21, 6.37, 2.44], [5.35, 11.91, 1.29], [2.76, 0.05, 5.79], [1.98, 6.3, 4.77], [7.1, 5.16, 6.38], [0.48, 10.67, 4.67], [2.6, 1.43, 0.84], [7.01, 7.36, 1.65]], "Si": [[6.67, 11.84, 5.72], [10.69, 1.44, 3.79], [4.28, 6.09, 0.68], [8.64, 7.64, 2.63], [0.49, 6.89, 3.76], [11.49, 12.0, 5.49], [11.98, 6.78, 10.47], [10.01, 9.58, 2.58], [7.08, 1.98, 5.33], [1.76, 7.21, 11.82], [0.91, 11.51, 3.01], [2.57, 7.74, 5.9], [5.75, 4.3, 0.19], [3.71, 6.24, 7.41], [12.02, 9.98, 1.46], [2.5, 4.86, 5.95], [1.22, 3.11, 9.79], [9.71, 5.68, 1.72], [0.89, 3.17, 5.69], [8.29, 11.07, 3.14], [11.89, 11.22, 9.57], [6.3, 6.37, 10.61], [3.77, 12.15, 4.1], [10.28, 10.36, 6.7], [3.21, 9.38, 2.86], [8.17, 6.67, 6.98], [4.99, 9.29, 5.31], [2.08, 10.39, 5.7], [1.2, 0.99, 6.44], [3.96, 2.06, 8.95], [9.09, 4.59, 6.6], [0.83, 3.07, 3.32], [11.29, 4.88, 3.3], [4.04, 1.08, 6.8], [11.53, 9.11, 4.42], [3.65, 4.85, 10.39], [4.84, 2.68, 4.96], [5.48, 5.83, 5.75], [0.67, 11.21, 11.8], [5.26, 9.46, 7.71], [3.41, 7.8, 10.32], [1.39, 8.17, 1.87], [0.7, 1.29, 0.82], [7.26, 3.48, 7.24], [6.08, 3.14, 9.28], [5.93, 8.56, 0.55], [10.74, 3.58, 5.14], [1.28, 5.53, 9.06], [1.1, 0.86, 8.82], [1.54, 4.58, 0.83], [9.78, 10.18, 9.14], [7.72, 9.5, 10.1], [8.31, 10.19, 5.35], [11.45, 5.42, 0.17], [2.92, 11.55, 10.06], [5.78, 11.8, 7.84], [5.75, 1.47, 2.0], [3.32, 11.82, 1.04], [5.95, 10.68, 2.69], [7.77, 7.91, 4.97], [5.54, 7.48, 2.91], [3.7, 1.98, 11.6], [7.51, 5.82, 0.63], [3.24, 5.34, 3.52], [6.37, 11.53, 11.91], [8.19, 1.34, 3.25], [12.14, 3.22, 11.79], [3.45, 2.59, 2.02], [0.08, 9.38, 7.96], [3.1, 9.52, 8.65], [6.87, 7.79, 8.72], [10.6, 7.88, 8.83], [6.12, 0.78, 9.96]]}}, "density": {"method": "It's an input.", "g_per_cm3": 2.2}, "pressure": {"method": "The static pressure at that density, in r²SCAN+rVV10 by our DFT code.", "known_error": "It was within 1.5 GPa of VASP's in 19 films. It depends on the quench, and isn't a prediction of a deposited film's stress.", "gpa": -5.3}, "thermal_conductivity": {"method": "Calculated by the harmonic theory of Allen and Feldman, in r²SCAN+rVV10 without spin, by our plane-wave PAW DFT code. That relaxed the cell's atoms again at its volume, to 0.003 eV/Å, and found its force constants by perturbation theory, at 500 eV and the k-point (¼, ¼, ¼). They were interpolated to 4×4×4 wavevectors. The long-ranged forces of the Born charges are left out in this cell, where the filled and empty levels at that k-point, which may be a defect's, lie within 0.5 eV, and the levels there are smeared by 0.05 eV. A mode's diffusivity sums its couplings to the others by the heat flux, and we gave that sum's delta function a Gaussian's standard deviation of 1.2 meV, which is four spacings of the lower half of the modes. The modes have Bose–Einstein statistics, and the structure is frozen at every temperature. Anharmonicity, the long free paths of sound waves, any electrons' heat and a film's interfaces are left out.", "known_error": "It failed its check, and can read far too low. For 17 films of silicon nitride, silicon and carbon at room temperature, it gave a median 0.7 of the measured value, and 0.4 to 1.0 for eight in ten. It told them apart no better than one constant does. Hydrogenated silicon came out at a third of the measured value, and a bulk diamond-like carbon at under a tenth. Three carbon films read 0.8 to 1.5 at room temperature, and 0.4 to 0.9 at 100 K.", "cautions": ["Some of these results are doubtful; see the notes after them."], "at_300_k_w_per_m_k": 0.712, "along_x_y_and_z_at_300_k_w_per_m_k": [0.567, 0.801, 0.767], "by_temperature_w_per_m_k": {"100 K": 0.364, "150 K": 0.519, "200 K": 0.615, "250 K": 0.674, "300 K": 0.712, "400 K": 0.755, "500 K": 0.777, "600 K": 0.79}, "notes_on_the_results": {"cautions": ["In this cell, halving or doubling the Gaussian changes the value at 100 K by 12%."]}}, "notes_on_the_results": {"remarks": ["The cells that count have small voids, as 4% of their volume lies over 2.5 Å from any atom."]}, "run_times": ["r²SCAN+rVV10 relaxation, perturbation theory and Allen–Feldman sums in our DFT code (100 atoms): 752 s on 16 vCPUs (AMD EPYC)."]}